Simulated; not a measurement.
{"formula": "RuPdPt2", "space_group": "R-3m", "property": "magnetic ground state among collinear orders", "method": {"name": "r²SCAN", "program": "dft", "known_error": "On metals with no moment on V to Ni or in an f shell in our tests, it told rightly whether a magnet has a net moment or is an antiferromagnet in 4 of 7, gave moments to 7 of 18 that have no magnetic order, and made weak magnets' moments several times too large. Its competing phases and elements may have used any of our builds. Put on one zero, their energies agreed within 0.13 meV per atom in nine of ten, but about one magnetic run in fifty ended in another state."}, "notes": ["The values leave out spin–orbit coupling."], "caution": "Some of these results are doubtful; see the notes after them.", "structure": {"cell": {"a": 2.756, "c": 26.845}, "sites": [["Ru", "3a", 0, 0, 0], ["Pd", "3b", 0, 0, 0.5], ["Pt", "6c", 0, 0, 0.2525]], "relaxed_in": "r²SCAN", "starting_structure": "a calculated one from the Alexandria database"}, "values": {"magnetic_order": "none", "kind_of_order_is_decided_in_this_method": true, "net_moment_μB_per_formula_unit": 0.0, "list_of_orders": [{"order": "parallel spins (0.5 μB on Ru)", "energy_meV_per_magnetic_atom": 0}, {"order": "spins opposed in all of the Ru–Ru pairs at 9.12 Å (0.5 μB on Ru)", "energy_meV_per_magnetic_atom": 0.1}, {"order": "no moments", "energy_meV_per_magnetic_atom": 5.2}]}, "ground_state": {"method": "r²SCAN", "program": "dft", "energy_above_hull_meV_per_atom": 42}, "notes_on_the_results": {"notes": ["By their coarse meshes of k-points, the list's energies can be several meV off.", "No state is clearly lower than this one, of those found from seven collinear starts. The list's distances and energies, per Ru, are from rougher runs with fewer k-points, on the structure relaxed from parallel spins.", "With fewer k-points, parallel spins kept moments of up to 0.5 μB, which their final run lost."]}}